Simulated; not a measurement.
{"formula": "CoPtF6", "space_group": "R-3", "property": "lattice thermal conductivity", "of": {"temperature_K": 600}, "method": {"name": "the phonons' Boltzmann equation with three-phonon, four-phonon and isotope scattering but none by spins, and wave-like tunnelling between branches, on forces from r²SCAN+U", "program": "The DFT code, phono3py 4.13 and FourPhonon 1.3, with our own scripts for the force constants", "known_error": "In our test of r²SCAN near 300 K on 7 crystals with such strongly damped phonons, it was typically a factor of 1.4 from the measured value, and mostly too low. None of those was a metal or a magnet, or held hydrogen."}, "notes": ["The conductivity is a mean over directions, for the perfect lattice as it is at 0 K, whether or not that survives to this temperature.", "The force constants were fitted to the forces in 170 randomly displaced supercells, with Born charges found by perturbation theory with PBEsol+U, on the crystal as relaxed in that, with a U of 3.32 eV on Co.", "The forces are those of the ferromagnetic state that was calculated, at 0 K. Heat that the spins carry is left out, and so is their scattering of phonons. That scattering would lower the lattice's part, above all where the spins are disordered. In our test at 300 K, MnF₂, MnO and MnTe, and NiO and Fe₂O₃ with a U, came out at 0.7 to 1.4 times their measured conductivities, but Cr₂O₃ at 3.4 times.", "The strongest bonds set the cubic forces' share, which says little of a loosely held atom.", "The carriers' medians are weighted by the heat that each mode carries, and that of the free path needn't be the product of the other two. These medians follow whichever modes still carry the heat, so more scattering can raise them.", "Branches are counted from the lowest at each wavevector.", "The phonons' mesh has 1,089 wavevectors, and a listed mode's share of the heat is that of all its equivalent wavevectors together. The modes nearest Γ also stand for the longer waves that the mesh misses, so their shares, and those of the lowest frequencies, depend on the mesh. The four-phonon rates are sampled at random, so the lifetime and share of a mode that is scattered mostly that way can be far off.", "Tunnelling between branches is in the conductivity, and is left out of the shares of the heat and of the medians.", "The grains' walls are taken to scatter every phonon. The values by axis within one grain have the bulk crystal's tunnelling.", "The heat capacity and the diffusivity too are the vibrations' alone.", "Wavevectors q are in the reciprocal axes of the conventional cell.", "The values leave out spin–orbit coupling.", "The remaining notes are on the crystal's structure and ground state.", "In our tests on five chlorides and bromides, the gap in r²SCAN with a U was up to 1.5 eV too narrow. We have tested no fluoride, whose gap may be several eV too narrow.", "r²SCAN+U can choose the wrong magnetic order, or give one to a crystal that really has none."], "caution": "Some of these results are doubtful; see the notes after them.", "values": {"conductivity_W_per_m_K": 4.3, "conductivity_by_axis_W_per_m_K": {"a": 3.9, "b": 3.9, "c": 5.3}, "isotopically_pure_conductivity_W_per_m_K": 4.3, "conductivity_in_100_nm_grains_W_per_m_K": 3.6, "conductivity_by_axis_within_one_100_nm_grain_W_per_m_K": {"a": 3.2, "b": 3.2, "c": 4.3}, "frequency_below_which_heat_is_carried_in_100_nm_grains_cm-1": {"50%": 62, "90%": 182}, "percent_of_heat_by_the_lowest_three_branches_in_100_nm_grains": 83, "lattice_thermal_diffusivity_mm2_per_s": 1.4, "isochoric_heat_capacity_MJ_per_m3_K": 3.17, "heat_carriers": {"median_free_path_nm": 13, "median_speed_km_per_s": 2.7, "median_lifetime_ps": 4.6, "percent_of_heat_capacity_that_carries_half_the_heat": 1.9}, "frequency_below_which_heat_is_carried_cm-1": {"50%": 56, "90%": 166}, "percent_of_heat_by_frequency_cm-1": {"0 to 50": 44, "50 to 100": 41, "100 to 150": 4, "150 to 200": 4, "200 to 250": 1, "250 to 300": 3, "over 300": 3}, "percent_of_heat_by_branch": {"1": 36, "2": 31, "3": 20, "4": 0, "5": 1, "6": 3, "7 to 24": 10}, "modes_that_carry_the_most_heat": [{"branch": 1, "at": "q = (1/11, 0, 0)", "equivalent_wavevectors": 6, "frequency_cm-1": 15, "speed_km_per_s": 3.6, "lifetime_ps": 37, "percent_of_heat": 4.7}, {"branch": 2, "at": "q = (1/11, 0, 0)", "equivalent_wavevectors": 6, "frequency_cm-1": 16, "speed_km_per_s": 3.6, "lifetime_ps": 27, "percent_of_heat": 3.4}, {"branch": 3, "at": "q = (1/11, 0, 0)", "equivalent_wavevectors": 6, "frequency_cm-1": 25, "speed_km_per_s": 4.3, "lifetime_ps": 15, "percent_of_heat": 2.6}, {"branch": 2, "at": "q = (0, 1/11, 1/3)", "equivalent_wavevectors": 6, "frequency_cm-1": 21, "speed_km_per_s": 2.7, "lifetime_ps": 34, "percent_of_heat": 2.4}, {"branch": 1, "at": "q = (0, 1/11, 1/3)", "equivalent_wavevectors": 6, "frequency_cm-1": 19, "speed_km_per_s": 2.3, "lifetime_ps": 26, "percent_of_heat": 1.3}, {"branch": 3, "at": "q = (1/11, 0, 1/3)", "equivalent_wavevectors": 6, "frequency_cm-1": 40, "speed_km_per_s": 3.9, "lifetime_ps": 8.9, "percent_of_heat": 1.3}, {"branch": 2, "at": "q = (1/11, 1/11, 1/3)", "equivalent_wavevectors": 6, "frequency_cm-1": 31, "speed_km_per_s": 3.2, "lifetime_ps": 16, "percent_of_heat": 1.2}, {"branch": 1, "at": "q = (2/11, 0, 0)", "equivalent_wavevectors": 6, "frequency_cm-1": 30, "speed_km_per_s": 3.5, "lifetime_ps": 13, "percent_of_heat": 1.2}], "heat_capacity_weighted_anharmonic_linewidth_percent_of_frequency": 5.6, "cubic_forces_at_classical_thermal_displacements_percent_of_harmonic": 24, "four_phonon_percent_of_heat_carrying_phonons_scattering": 16, "tunnelling_percent_of_conductivity": 10}, "structure": {"cell": {"a": 4.997, "c": 13.691}, "sites": [["Co", "3a", 0, 0, 0], ["Pt", "3b", 0, 0, 0.5], ["F", "18f", 0.0087, 0.3542, 0.2487]], "relaxed_in": "r²SCAN+U (U = 2.3 eV on Co)", "starting_structure": "a measured one from the Crystallography Open Database"}, "ground_state": {"method": "r²SCAN+U", "program": "dft", "energy_above_hull_meV_per_atom": 0, "magnetic_order": "ferromagnetic"}, "notes_on_the_results": {"notes": ["The conductivity would be 18% higher without four-phonon scattering, and 1% lower in the relaxation-time approximation.", "Our own correction for the longest sound waves, which phono3py's mesh samples poorly, gives 8% of the conductivity.", "Tunnelling isn't calculated again for the mean values without four-phonon scattering, with one isotope of each element and in grains, but is held at 0.41 W/(m K).", "By the fitted force constants, the lowest optical mode at Γ is 148 cm⁻¹, with 100% of its kinetic energy on F; and the lowest mode of the waves that double the cell, at q = (0, 1/2, 1), is 62 cm⁻¹, with 58% of its kinetic energy on Pt, 25% on F and 17% on Co.", "At 600 K its phonons are strongly damped. Heat then also shifts their frequencies, which is left out, and can change the value by a third or more.", "A separate calculation of its harmonic spectrum, by frozen waves, found no imaginary mode at its own wavevectors."]}, "run_times": {"this_property": ["Drawing of randomly displaced supercells: 2 s on 4 vCPUs (AMD EPYC).", "r²SCAN+U single point, 114 runs (spin-polarised): from 15 s (40 atoms, 2×2×2 k-mesh) to 1.7 min (40 atoms, 9 k-points) on 16 vCPUs, summing to 47 min.", "r²SCAN+U single point, 60 runs (spin-polarised): from 24 s (24 atoms, 12 k-points) to 1.8 min (40 atoms, 6 k-points) on 4 vCPUs (AMD EPYC), summing to 39 min.", "PBEsol+U single point, 5 runs (8 atoms, spin-polarised): from 4 s (4×4×4 k-mesh, light settings) to 15 s (432 k-points) on 4 vCPUs (AMD EPYC), summing to 41 s.", "PBEsol+U search for the lowest filling of the orbitals, 2 runs (8 atoms, 3×3×3 k-mesh, spin-polarised, light settings): 3 to 13 s each on 4 vCPUs (AMD EPYC).", "PBEsol+U relaxation (8 atoms, 98 k-points, spin-polarised, 6 steps): 14 s on 4 vCPUs (AMD EPYC).", "PBEsol+U single point with band energies, 2 runs (8 atoms, 432 k-points, spin-polarised): 13 s (bands at 90 k-points) and 15 s (bands at 7 k-points) on 4 vCPUs (AMD EPYC).", "PBEsol+U DFPT permittivity and Born charges with their ground state (8 atoms, 162 k-points, 648-point k-mesh for the field's response in a reduced basis, 2,592-point k-mesh for the sum of the electric susceptibility, spin-polarised): 2.4 min on 16 vCPUs (AMD EPYC).", "phono3py and FourPhonon, phonon Boltzmann transport with three-phonon scattering and randomly sampled four-phonon processes, after a fit of force constants to given forces (8 atoms, 1,089 three-phonon q-points): 3.0 min on 16 vCPUs (AMD EPYC).", "Together these used 17 vCPU-hours."]}}